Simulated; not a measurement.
{"formula": "La5GaTe8", "space_group": "I-4", "property": "Seebeck coefficient against doping and temperature", "of": {"carriers": "holes"}, "method": {"name": "Boltzmann equation at a constant relaxation time, on r²SCAN's bands with spin–orbit coupling and without rVV10", "program": "The DFT code and BoltzTraP2 26.3.1", "known_error": "In our only tests with gaps over 1 eV in r²SCAN, on three oxides and TiCoSb, whose gaps reach 2.2 eV, it fell short of all 14 measured coefficients, typically by a third."}, "notes": ["Each mass is that of one parabolic band with as many holes and the same conductivity or Seebeck coefficient. Those are of the holes alone, and count the undoped crystal's own among them.", "While one sign of carrier conducts, the coefficient depends on how the relaxation time changes with energy, and not on its length. The second set of values has scattering in proportion to the density of states, which in doped crystals missed measurements by more, nearly always falling short, and sometimes had the wrong sign.", "The highest power factor is sought among the dopings of 10¹⁷ to 10²¹ per cm³ that give the coefficient the carriers' own sign, and leave the Fermi level within 0.5 eV of the gap.", "Doping only moves the Fermi level in the static crystal's bands, which is crude at 10²¹ per cm³. Phonon drag and polarons are left out, and whether the crystal can be so doped or so heated isn't calculated.", "The remaining notes are on the crystal's structure and ground state.", "Without spin–orbit coupling, a narrow gap in r²SCAN+rVV10 of a compound of Sb, Te, Hg or Tl can be too wide as well as too narrow."], "caution": "Some of these results are doubtful; see the notes after them.", "values": {"net_doping_per_cm3": [1e+18, 1e+19, 1e+20, 1e+21], "seebeck_coefficient_microvolt_per_K": {"300 K": [574, 376, 183, 41], "600 K": [646, 448, 252, 70], "900 K": [646, 487, 290, 98]}, "seebeck_coefficient_with_scattering_by_density_of_states_microvolt_per_K": {"300 K": [539, 342, 153, -7], "600 K": [606, 407, 210, 20], "900 K": [544, 445, 248, 54]}, "seebeck_coefficient_by_axis_microvolt_per_K": {"a": {"300 K": [575, 377, 183, 39], "600 K": [645, 446, 250, 65], "900 K": [652, 482, 285, 89]}, "c": {"300 K": [538, 342, 166, 142], "600 K": [747, 551, 367, 215], "900 K": [491, 634, 443, 250]}}, "conductivity_over_relaxation_time_1e18_per_ohm_m_s": {"300 K": [0.033, 0.33, 3.2, 21], "600 K": [0.026, 0.26, 2.5, 17], "900 K": [0.02, 0.19, 1.8, 13]}, "conductivity_over_relaxation_time_by_axis_1e18_per_ohm_m_s": {"a": {"300 K": [0.049, 0.49, 4.7, 31], "600 K": [0.038, 0.38, 3.6, 24], "900 K": [0.029, 0.28, 2.7, 19]}, "c": {"300 K": [0.0013, 0.013, 0.1, 1.4], "600 K": [0.0013, 0.013, 0.13, 1.8], "900 K": [0.0022, 0.017, 0.18, 2.2]}}, "undoped_seebeck_coefficient_microvolt_per_K": {"600 K": -31, "900 K": -26}, "undoped_seebeck_coefficient_with_scattering_by_density_of_states_microvolt_per_K": {"600 K": -656, "900 K": -353}, "undoped_seebeck_coefficient_by_axis_microvolt_per_K": {"a": {"600 K": 146, "900 K": 112}, "c": {"600 K": -1021, "900 K": -699}}, "undoped_conductivity_over_relaxation_time_1e18_per_ohm_m_s": {"600 K": 8.2e-05, "900 K": 0.0059}, "undoped_conductivity_over_relaxation_time_by_axis_1e18_per_ohm_m_s": {"a": {"600 K": 0.0001, "900 K": 0.0074}, "c": {"600 K": 3.7e-05, "900 K": 0.003}}, "undoped_carriers_of_each_sign_per_cm3": {"600 K": 1500000000000000.0, "900 K": 1.5e+17}, "fermi_level_below_the_valence_band_top_eV": {"300 K": [-0.11, -0.05, 0.02, 0.16], "600 K": [-0.28, -0.16, -0.03, 0.14], "900 K": [-0.47, -0.29, -0.11, 0.11]}, "conductivity_mass_in_electron_masses": {"300 K": [0.85, 0.86, 0.89, 1.3], "600 K": [1.1, 1.1, 1.1, 1.7], "900 K": [1.5, 1.5, 1.5, 2.2]}, "seebeck_mass_in_electron_masses": {"300 K": [1.9, 1.9, 1.8, 1.4], "600 K": [1.6, 1.6, 1.6, 1.2], "900 K": [1.5, 1.5, 1.5, 1.2]}, "highest_power_factor_over_relaxation_time_1e10_W_per_m_K2_s": {"300 K": 11, "600 K": 18, "900 K": 20}, "doping_at_that_power_factor_per_cm3": {"300 K": 1e+20, "600 K": 2e+20, "900 K": 3e+20}, "seebeck_coefficient_at_that_power_factor_microvolt_per_K": {"300 K": 168, "600 K": 179, "900 K": 189}, "gap_of_these_bands_eV": 1.15}, "structure": {"cell": {"a": 9.654, "c": 9.678}, "sites": [["La", "2a", 0, 0, 0], ["La", "8g", 0.128, 0.2475, 0.6217], ["Ga", "2c", 0, 0.5, 0.25], ["Te", "8g", 0.0749, 0.1751, 0.2967], ["Te", "8g", 0.0757, 0.3232, 0.9432]], "relaxed_in": "r²SCAN+rVV10", "starting_structure": "a guess, made by putting other elements into another crystal's structure, and relaxing or resizing it with learned potentials"}, "ground_state": {"method": "r²SCAN+rVV10", "program": "dft", "energy_above_hull_meV_per_atom": 31, "magnetic_order": "none"}, "notes_on_the_results": {"notes": ["The undoped crystal's own electrons and holes change the coefficient by 10 μV/K or more up to 10¹⁸ per cm³ at 900 K, and the second set's often at heavier doping and lower temperature too. Those values hang on the gap, and on giving electrons and holes the same relaxation time. r²SCAN usually makes a gap too narrow. HSE06 gives these bands a gap of 1.38 eV.", "The bands have a gap of 1.15 eV, against a gap of 1.18 eV without spin–orbit coupling. r²SCAN puts empty f bands too low and filled ones too high, so these results would be unreliable if the narrow f bands of La lay near a band edge, which this calculation doesn't tell.", "Within 0.3 eV of their top, the valence bands have maxima at the zone-boundary point k = (0.5, 0.5, 0.5) (one valley, in one spin–orbit branch), at the zone-boundary point k = (0.5, 0.5, 0) (2 valleys, in one spin–orbit branch, 0.01 eV lower), at Γ (one valley, 0.11 eV lower), at Γ (one valley, 0.22 eV lower) and further off at other points. Here k is in the reciprocal axes of the conventional cell. Valleys with a barrier of under 15 meV between them count as one. Where the coupling parts the spins, a valley that is named for a point may lie beside it. Where two bands cross, the interpolation can make the crossing look like a valley.", "The sums count the calculated bands' states within 1.2 eV of the band edges, with BoltzTraP2's limit on the Fermi function's argument (fd._FD_XMAX) set to 60. For the second set, our script finds the mean squared velocity at each energy in bins of 0.005 meV, on up to eight randomly shifted k-meshes.", "BoltzTraP2 interpolated the bands from 130 k-points that symmetry leaves distinct, and misses further points near the edges by about 2 meV. As a check, the sums were repeated with those further points in the interpolation, with other random shifts. That changes the given tables of Seebeck coefficients and conductivities by 2% or less, with a coefficient's size taken as at least 86 μV/K and at most 500.", "The undoped values hang on the gap, and the coefficient above all on the assumption that electrons and holes have the same relaxation time. At 600 K they hold only for a perfect crystal, since a real one's defects can outnumber so few carriers. At 300 K so few carriers cross the gap that they aren't given.", "The values without an axis are for grains of all orientations side by side. It can conduct under 5% as well along c as it does at best, so the coefficient there is of little use, and a few carriers of the other sign can set it."]}, "run_times": {"this_property": ["r²SCAN single point, 2 runs (14 atoms): 18 s (3×3×3 k-mesh) and 30 s (96 k-points) on 4 vCPUs (AMD EPYC).", "r²SCAN single point with band energies (14 atoms, 3×3×3 k-mesh, bands at 35 k-points): 16 s on 16 vCPUs (AMD EPYC).", "r²SCAN single point with band energies (14 atoms, 3×3×3 k-mesh, bands at 21 k-points): 50 s on 4 vCPUs (AMD EPYC).", "r²SCAN+SOC single point with band energies, 3 runs (14 atoms, 3×3×3 k-mesh): from 47 s (bands at 45 k-points) to 81 s (bands at 99 k-points) on 16 vCPUs, summing to 3.3 min.", "BoltzTraP2, band interpolation and Boltzmann transport, 2 runs (14 atoms, 44 bands): 42 s (130 irreducible k-points) and 43 s (162 irreducible k-points) on 4 vCPUs (AMD EPYC).", "BoltzTraP2, band interpolation and search for valleys (14 atoms, 44 bands, 130 irreducible k-points): 4 s on 4 vCPUs (AMD EPYC).", "Together these used 69 vCPU-minutes."]}}